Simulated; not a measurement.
{"formula": "RbKBe2Cl6", "space_group": "C2/c", "property": "band gap", "method": {"name": "HSE06, without phonons or spin–orbit coupling, but for the values that name the coupling", "program": "dft"}, "notes": ["HSE06's band edges were sought on its k-mesh, at points where the ground state's bands lie at or near their edges, and where its own levels pointed to a narrower gap. So a place that symmetry doesn't fix is usually taken from those bands, and is only rough.", "Coordinates of k are in the reciprocal axes of the conventional cell."], "values": {"band_gap_eV": 6.8, "gap_type": "indirect, but nearly direct", "valence_top_at": "near k = (0.67, 0, −0.5)", "conduction_bottom_at": "Γ", "least_direct_gap_eV": 6.83, "least_direct_gap_at": "Γ", "band_gap_with_spin_orbit_eV": 6.8}, "structure": {"cell": {"a": 12.799, "b": 11.465, "c": 8.276, "beta": 110.77}, "sites": [["Rb", "4e", 0, 0.1404, 0.25], ["K", "4e", 0, 0.6052, 0.25], ["Be", "8f", 0.2379, 0.1088, 0.6769], ["Cl", "8f", 0.1121, 0.3888, 0.1554], ["Cl", "8f", 0.1555, 0.2526, 0.6218], ["Cl", "8f", 0.1741, 0.031, 0.0528]], "relaxed_in": "r²SCAN+rVV10", "starting_structure": "a calculated one from the Alexandria database"}, "ground_state": {"method": "r²SCAN+rVV10", "program": "dft", "energy_above_hull_meV_per_atom": 63, "band_gap_eV": 6.0, "magnetic_order": "none"}, "notes_on_the_results": {"notes": ["Spin–orbit coupling doesn't change the gap in r²SCAN on this structure, and so is taken not to change HSE06's."], "on_the_method": {"known_error": "In our tests on 19 halides to which it gave over 6 eV, HSE06 was 2 eV narrower than the measured gap on average."}}, "run_times": {"this_property": ["HSE06 single point with band energies (20 atoms, 12 k-points, bands at 4 k-points): 12 s on 16 vCPUs (AMD EPYC).", "r²SCAN single point (20 atoms, 18 k-points): 16 s on 4 vCPUs (Intel Xeon).", "r²SCAN single point (20 atoms, 75 k-points): 6 s on 16 vCPUs (AMD EPYC).", "r²SCAN single point with band energies, 2 runs (20 atoms, 18 k-points): 4 s (bands at 16 k-points) and 16 s (bands at 48 k-points) on 16 vCPUs.", "r²SCAN+SOC single point with band energies (20 atoms, 18 k-points, with a search for the band edges over many further k-points): 12 s on 16 vCPUs (AMD EPYC).", "Together these used 14 vCPU-minutes.", "Of these, the runs added for a study of the band edges with spin–orbit coupling (methods run: r²SCAN, r²SCAN+SOC) used 11 vCPU-minutes.", "A calculation may also rest on runs that weren't added for it."]}}